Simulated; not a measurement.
{"formula": "TiV2W", "space_group": "P4/mmm", "property": "orbital make-up of the electronic states", "method": {"name": "r²SCAN, with Löwdin's projections of the states", "program": "our DFT code", "known_error": "In our tests on 61 crystals, our DFT code and VASP agreed within 0.05 eV on a centre and 1 point on a share nine times in ten, but another choice of orbitals often changes a share by 10 to 60% of itself, and typically moves a centre by 0.1 eV, or by 0.3 for an early metal's d and 0.7 for a metal's p."}, "notes": ["Our DFT code projects the states on free atoms' orbitals, made orthogonal by Löwdin's method, and our own script averages over energy, so counts and shares are approximate.", "A shell's centre is the mean energy of the middle 80% of its filled states, over all its element's atoms, and its marks are the means around their 10% and 90% points. Its count includes its share of the bonds, so a formally empty shell has one too.", "Energies are from the Fermi level, and states are counted down to −17 eV. A shell may have gaps between its marks, so its centre is a mean and needn't be a level. Weight in a distant band can pull a mark far out, and the centre too.", "Densities of states are of both spins, and are converged to about 5%, except beside narrow peaks and in dips. Those at the Fermi level are averaged over about 0.1 eV, so beside a steep edge they take in its tail.", "The rest of the states lies in shells that aren't named, such as most elements' outer s, or in no orbital, as between the atoms. Most metals' empty p shells aren't projected on, so their neighbours' counts and shares take in part of that weight.", "These states are calculated without spin–orbit coupling, which would split W 5d.", "The remaining notes are on the crystal's structure and ground state.", "r²SCAN can give a metal moments that are too large, or that the real one lacks, and can choose the wrong order."], "caution": "The crystal's structure or ground state is in some doubt; see the notes after the results.", "values": {"filled_shells": {"Ti 3d": {"electrons_per_atom": 2.9, "centre_eV": -1.52, "lower_mark_eV": -3.3, "upper_mark_eV": -0.4}, "V 3d": {"electrons_per_atom": 3.9, "centre_eV": -1.44, "lower_mark_eV": -3.2, "upper_mark_eV": -0.3}, "W 5d": {"electrons_per_atom": 5.1, "centre_eV": -2.05, "lower_mark_eV": -3.5, "upper_mark_eV": -0.6}}, "states_at_the_fermi_level_per_eV_per_atom": 0.84, "mean_states_per_eV_per_atom_in_ranges_from_the_fermi_level": {"−1.5 to 0 eV": 1.45, "−0.3 to 0 eV": 1.12, "0 to 0.3 eV": 0.89, "0 to 1.5 eV": 0.74}, "shares_at_the_fermi_level_percent": {"V 3d": 51, "Ti 3d": 19, "W 5d": 13, "the rest": 18}, "states_at_the_fermi_level_per_eV_per_atom_of_its_element": {"Ti 3d": 0.63, "V 3d": 0.85, "W 5d": 0.42}}, "structure": {"cell": {"a": 4.368, "c": 3.122}, "sites": [["Ti", "1a", 0, 0, 0], ["V", "2e", 0, 0.5, 0.5], ["W", "1c", 0.5, 0.5, 0]], "relaxed_in": "r²SCAN", "starting_structure": "a calculated one from the Alexandria database"}, "ground_state": {"method": "r²SCAN", "program": "our DFT code", "energy_above_hull_meV_per_atom": 46, "magnetic_order": "ferromagnetic", "kind_of_order_is_decided_in_this_method": false}, "notes_on_the_results": {"notes": ["Within 1.5 eV of the Fermi level the density of states, per eV and atom and averaged over about 0.1 eV, is highest (1.73) at −0.55 eV. It stays above half of that from −2.08 to −0.03 eV, which reaches beyond those 1.5 eV. Within 1.5 eV of the Fermi level it is lowest (0.41) at +1.20 eV.", "The remaining notes are on the crystal's structure and ground state.", "Another structure of this formula, one built by analogy with a form of TiWMn₂, in space group Fm-3m, lies 21 meV per atom below the crystal.", "The magnetic order is undecided, since the lowest states are too close to rank with confidence."]}, "run_times": {"this_property": ["Our DFT code, r²SCAN single point with density of states (4 atoms, 704 k-points, 4,725-point k-mesh for the density of states, spin-polarised): 34 s on 4 vCPUs (AMD EPYC)."]}}